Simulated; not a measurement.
{"formula": "Rb2TlFeO4", "space_group": "I-4", "property": "orbital make-up of the electronic states", "method": {"name": "r²SCAN+U (U = 2.5 eV on Fe), with Löwdin's projections of the states", "program": "our DFT code", "known_error": "In our tests on eleven compounds of Cr to Ni, VASP's U, which acts on other orbitals than our DFT code's, gave the d states 1 to 9 points more of the valence edge, in one made the lowest empty state another band's, and moved the d states' centre up by up to 0.4 eV and the anion's p down by up to 0.6 in the five where those were compared, while another choice of orbitals often changes a share by 10 to 60% of itself."}, "notes": ["Our DFT code projects the states on free atoms' orbitals, made orthogonal by Löwdin's method, and our own script averages over energy, so counts and shares are approximate.", "A shell's centre is the mean energy of the middle 80% of its filled states, over all its element's atoms, and its marks are the means around their 10% and 90% points. Its count includes its share of the bonds, so a formally empty shell has one too.", "What a shell has below the lowest energy that is counted, as in the 2s bands of N, O and F, is left out, so its count can be short.", "Energies are from the valence-band top, and states are counted down to −12 eV, or −17 for Rb 4p and Tl 6s. A shell may have gaps between its marks, so its centre is a mean and needn't be a level. Weight in a distant band can pull a mark far out, and the centre too.", "The U lowers the filled states of the shell that it acts on and raises the empty ones, so these figures depend on its size.", "The shares of the highest filled and the lowest empty state are means over any states that are degenerate with them. Those within 0.3 eV can differ, since a flatter band nearby can outweigh that state.", "These states are calculated without spin–orbit coupling, which would split Rb 4p and Tl 6p.", "The remaining notes are on the crystal's structure and ground state.", "In our tests on oxides, the gap in r²SCAN with a U missed measured ones by 0.5 eV on average, and was about as often too wide as too narrow.", "r²SCAN+U can choose the wrong magnetic order, or give one to a crystal that really has none."], "caution": "Some of these results are doubtful; see the notes after them.", "values": {"filled_shells": {"Rb 4p": {"electrons_per_atom": 5.9, "centre_eV": -9.88, "lower_mark_eV": -10.4, "upper_mark_eV": -9.5}, "Tl 6s": {"electrons_per_atom": 0.8, "centre_eV": -5.4, "lower_mark_eV": -6.4, "upper_mark_eV": -3.2}, "Tl 6p": {"electrons_per_atom": 0.8, "centre_eV": -2.84, "lower_mark_eV": -7.8, "upper_mark_eV": -1.2}, "Fe 3d": {"electrons_per_atom": 5.7, "centre_eV": -4.85, "lower_mark_eV": -6.2, "upper_mark_eV": -1.1}, "O 2p": {"electrons_per_atom": 5.1, "centre_eV": -1.85, "lower_mark_eV": -4.7, "upper_mark_eV": -0.6}}, "shares_within_0.3_eV_of_the_valence_band_top_percent": {"O 2p": 76, "Fe 3d": 16, "Tl 6s": 1, "Tl 6p": 1, "the rest": 5}, "shares_within_0.3_eV_of_the_conduction_band_bottom_percent": {"O 2p": 28, "Tl 6s": 20, "Fe 3d": 6, "the rest": 45}, "shares_of_the_highest_filled_state_percent": {"O 2p": 78, "Fe 3d": 16, "Tl 6s": 1, "Tl 6p": 1, "the rest": 5}, "shares_of_the_lowest_empty_state_percent": {"O 2p": 27, "Tl 6s": 16, "the rest": 56}}, "structure": {"cell": {"a": 6.137, "c": 7.887}, "sites": [["Rb", "2a", 0, 0, 0], ["Rb", "2c", 0, 0.5, 0.25], ["Tl", "2b", 0, 0, 0.5], ["Fe", "2d", 0, 0.5, 0.75], ["O", "8g", 0.1401, 0.275, 0.6295]], "relaxed_in": "r²SCAN+U (U = 2.5 eV on Fe)", "starting_structure": "a calculated one from the Alexandria database"}, "ground_state": {"method": "r²SCAN+U", "program": "our DFT code", "energy_above_hull_meV_per_atom": 54, "magnetic_order": "antiferromagnetic"}, "notes_on_the_results": {"notes": ["The highest energy at which Rb 4p holds most of the states is −9.43 eV, and the next band begins 2.90 eV above that.", "The rest of the states lies in shells that aren't named, such as most elements' outer s, or in no orbital, as between the atoms. At the conduction-band bottom it is so large that the named shells are a poor description. Most metals' empty p shells aren't projected on, so their neighbours' counts and shares take in part of that weight."]}, "run_times": {"this_property": ["Our DFT code, r²SCAN+U single point with density of states (16 atoms, 4×4×4 k-mesh, 567-point k-mesh for the density of states, spin-polarised): 1.8 min on 16 vCPUs (Intel Xeon)."]}}